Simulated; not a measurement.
{"formula": "NaMgAsTe3", "space_group": "P2_1/m", "property": "electric field gradients and quadrupole couplings", "method": {"name": "r²SCAN+rVV10", "program": "dft", "known_error": "In our tests on 74 crystals, 83 quadrupole couplings of various elements lay typically 10% from the measured ones, and within 25% four times in five, though small ones can be far off."}, "notes": ["The gradients are for atoms at rest. Vzz is the tensor's principal value of largest size. A coupling is the size of eQVzz/h, for the isotope's tabulated quadrupole moment Q (Stone, IAEA, INDC(NDS)-0833, 2021). A site's number counts its element's sites in the structure's order.", "Spin–orbit coupling is left out, which can move the gradients at and beside Te. In our tests it moved some heavy elements' by next to nothing, and Bi's in Bi₂Se₃ by over half.", "The remaining notes are on the crystal's structure and ground state.", "Without spin–orbit coupling, a narrow gap in r²SCAN+rVV10 of a compound of Sb, Te, Hg or Tl can be too wide as well as too narrow."], "caution": "Some of these results are doubtful; see the notes after them.", "values": {"sites": {"Na": {"Vzz_1e21_V_per_m2": 0.67, "asymmetry": 0.27, "isotope": "23Na", "quadrupole_coupling_size_MHz": 1.68, "highest_NQR_line_MHz": 0.85}, "Mg": {"Vzz_1e21_V_per_m2": -0.72, "asymmetry": 0.15, "isotope": "25Mg", "quadrupole_coupling_size_MHz": 3.45, "highest_NQR_line_MHz": 1.03}, "As": {"Vzz_1e21_V_per_m2": -5.28, "asymmetry": 0.38, "Vzz_axis": "at 17° to its shortest bond (to Te)", "isotope": "75As", "quadrupole_coupling_size_MHz": 39.7, "highest_NQR_line_MHz": 20.3}, "Te1": {"Vzz_1e21_V_per_m2": 5.79, "asymmetry": 0.83}, "Te2": {"Vzz_1e21_V_per_m2": -33.2, "asymmetry": 0.53}, "Te3": {"Vzz_1e21_V_per_m2": 41.1, "asymmetry": 0.14}}}, "structure": {"cell": {"a": 8.126, "b": 4.281, "c": 10.54, "beta": 101.04}, "sites": [["Na", "2e", 0.1313, 0.25, 0.1565], ["Mg", "2e", 0.8394, 0.25, 0.4256], ["As", "2e", 0.4315, 0.25, 0.8324], ["Te", "2e", 0.0138, 0.25, 0.6813], ["Te", "2e", 0.4943, 0.25, 0.3298], ["Te", "2e", 0.7103, 0.25, 1.0086]], "relaxed_in": "r²SCAN+rVV10", "starting_structure": "a calculated one from the Alexandria database"}, "ground_state": {"method": "r²SCAN+rVV10", "program": "dft", "energy_above_hull_meV_per_atom": 57, "magnetic_order": "none"}, "notes_on_the_results": {"notes": ["By Löwdin's projections, As's p orbital along the axis of Vzz holds 1.00 electrons, and the two across it 0.98 each on average. These counts move charge from anions to cations, so they compare only between sites with like neighbours, and to about 0.03 electron. In our tests an imbalance of under 0.2 electron followed the gradient poorly.", "Where the asymmetry is near 1, Vzz's sign and axis say little.", "The remaining notes are on the crystal's structure and ground state.", "The crystal's relaxation moved far from the starting structure."]}, "run_times": {"this_property": ["r²SCAN+rVV10 single point with electric field gradients (12 atoms, 100 k-points): 11 s on 16 vCPUs (Intel Xeon).", "r²SCAN+rVV10 single point (12 atoms, 100 k-points): 24 s on 16 vCPUs (Intel Xeon).", "Together these used 9.3 vCPU-minutes."]}}